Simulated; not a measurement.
{"title": "HF breaking the last Si–N back bond of (*NH)SiF₃, with H₂O as the proton's relay, on α-cristobalite SiO₂(101) with 4.9 single silanols per nm²", "sort": "cleavage of the last back bond", "process": "chemical etching, by neutral molecules or atoms in a vacuum, with no ions, light or solvent", "equation": "(*NH)SiF₃ + HF(g) + H₂O(g) → *NH₂ + H₂O(g) + SiF₄(g)", "notation": "A star marks an atom that is bound to the rest of the solid, a dot a dangling bond, and (g) one molecule or atom in the gas.", "surface": "α-cristobalite SiO₂(101) with 4.9 single silanols per nm². In place of one OH, a further Si atom with F, F and F was bound to the surface through NH.", "molecules": ["HF, hydrogen fluoride", "H₂O, water"], "series": [{"series": "A molecule breaks one of a surface atom's bonds (the etchant: HF; the surface: α-cristobalite SiO₂(101) with 4.9 single silanols per nm²; the site: 1; the bond: to *NH (a back bond); the atom's end groups: F₃; the atom's bonds to the solid: 1; the added atom: Si through NH)", "what_changes": "the proton's relay", "here": "H₂O"}, {"series": "A molecule breaks one of a surface atom's bonds (the etchant: HF; the proton's relay: H₂O; the surface: α-cristobalite SiO₂(101) with 4.9 single silanols per nm²; the site: 1; the bond: to *NH (a back bond); the atom's bonds to the solid: 1; the added atom: Si through NH)", "what_changes": "the atom's end groups", "here": "F₃"}], "method": {"slab": "The slab was cut from the bulk crystal, with two sheets of tetrahedra. Its lowest layers are held at the bulk's places, and their cut bonds are capped with H. Its top was annealed with the learned potential PET-MAD-S 1.6, and r²SCAN+rVV10 then chose among several forms. For this record DFT relaxed all but the 40 held atoms of the slab's 116 (Si₃₃NH₁₆O₆₃F₃), in a periodic cell of 12.86 by 12.86 Å at 99° (1.63 nm²) that is 27.5 Å high. The cell's sides and the held atoms' places were set beforehand, with our DFT code, another plane-wave PAW code.", "dft": "Plane-wave PAW DFT in VASP 6.6.1, with a cutoff of 500 eV, the Γ point alone, Gaussian smearing of 0.01 eV and a dipole correction. Each gas is one molecule in a box, at the same cutoff. The PAW datasets are VASP's F_GW_new, H_GW, N_GW_new, O_GW_new and Si, whose projectors are applied in real space on slabs. Structures were converged on r²SCAN+rVV10's own forces, to 0.03 eV/Å unless a doubt says otherwise, by our optimiser, in which a learned potential only chooses the next point. Each energy is then a single point from a fresh start, with its total moment held at a whole number. Where a closed shell on a slab had orbitals that polarise easily, or a narrow gap, a start with opposed moments was tried too, and a triplet if that won, if the gap was narrow or, in r²SCAN+rVV10, if one atom had filled and empty levels close together. A molecule with a small gap was tried at other total moments. Other methods began from r²SCAN+rVV10's moments, and on a slab kept an open shell's total. The lowest state is given, and that search can miss a lower one. The values in HSE06-D3(BJ), rev-vdW-DF2 and RPBE are such single points on r²SCAN+rVV10's structures, and not those methods' own minima or saddles. RPBE has no dispersion term, so can put a state that dispersion binds, as it does a large adsorbed molecule, far too high. Short launches in RPBE start each run, seed its spins, and print the charges of r²SCAN+rVV10's orbitals, which they then hold still. Their energies and forces, of which VASP can warn, aren't used. HSE06's exact exchange is on VASP's coarser grid (PRECFOCK = Fast), which by an estimate puts about 1% of such cases off by 0.02 to 0.05 eV, or over 10% of a small value.", "search": "Paths were searched with the potential PET-MAD (PET-MAD-S 1.6, learned from r²SCAN without spin), with D3(BJ) added. From 1 choice of reacting atoms it relaxed 249 poses with the bonds half made, tried to climb from 33 of them to saddles, and drove the bonds from 16 other starts, and found 44 paths, repeats included. 8 of the lowest paths were then tried in DFT. Each saddle has a negative curvature in DFT, and was followed down on both sides. A lower path, or another reaction altogether, may exist. Any barrier between the gas and the path's start wasn't searched for in DFT. Beside those counts, a second search from 40 new starts, with another learned potential, offered DFT two further paths. The lowest product was also sought by a second search, from new starts. Adsorbed forms were then sought again, by 236 relaxations on PET-MAD, this time also keeping those in which a proton passes to a base. DFT relaxed none of the new forms. DFT also relaxed 3 adsorbed forms that an earlier search had met on this surface, for this step or another. That didn't give this record's adsorbed state. ", "clusters": "A value “on a cluster” is the slab's in HSE06-D3(BJ), plus the named method's less HSE06-D3(BJ)'s on H7F4NOSi2, which is cut from each structure around the reacting atoms, with H on its 3 cut bonds. A gas is its own cluster. Those runs are PySCF's, all-electron and scalar-relativistic (X2C), with density fitting and no counterpoise correction. The functionals are in x2c-TZVPPall with added diffuse functions, and the VV10 and rVV10 terms are evaluated on densities that were converged without them. CCSD(T) is on restricted Hartree–Fock orbitals in x2c-TZVPPall, with a frozen core, and without the empty natural orbitals that MP2 and HSE06 hardly fill. MP2 adds those orbitals and the step to x2c-QZVPPall with diffuse functions, without extrapolating. Whatever the cluster leaves out, such as most of a molecule's binding by dispersion, stays the hybrid's. As a test of the cut, the change from r²SCAN+rVV10 to HSE06-D3(BJ) in the barrier differs by 0.03 eV between cluster and slab, or 4% of that value. In six steps of deposition, ωB97M-V's values on a cluster lay a mean 0.07 eV (6%) from its values on the whole slab in our DFT code, mostly binding more, and 0.19 eV (25%) for one adsorption.", "zero_point_terms": "They are harmonic, from the vibrations of 12 atoms at and around the reacting bonds, with all the others held. DFT's are from central differences of 0.03 Å, which soften the turning of an X–H, so that a free H₂'s or HF's reads up to about 200i cm⁻¹. "}, "known_errors": ["Where 17 saddles from the same search were set against experiments, mostly for small molecules on silicon and metals, r²SCAN+rVV10's energy from the gas was off by 0.38 eV on average (70% of their mean size), and too low in 16. Against seven measured activation energies of eliminations from silanes, halodisilanes and germanes in the gas, r²SCAN+rVV10 with zero-point terms was off by 0.18 eV on average (8%), and missed our mark on the changes between like reactions (0.28 eV off, or about 100% of their mean size). On those molecules ωB97M-V (7%) and CCSD(T) (5%) met our marks. The highest step of one atom's removal didn't predict the measured activation energies of eight whole etches of Si and SiO₂, and missed our mark. Three of those, all by halogens or their atoms, had a stage for which no path to a stable product was found, and the other five were off by 0.8 eV on average (about 80%). These checks, and any counts of repeated searches, are from calculations in our DFT code, another code. The quickest 26 of 28 steps that were searched afresh in both codes had the same sort of outcome, though in one a search found only a part of the path. Their r²SCAN+rVV10 barriers and other energies differed by a mean 0.018 eV (under 2%), and by at most 0.05 eV but for two reaction energies (0.13 and 0.28 eV), whose searches probably found different products. The other 2 weren't compared.", "In a random 44 steps with a whole barrier, a harder search from another seed moved that by a mean 0.04 eV (3%), and lowered no highest saddle by over 0.05 eV, but in two it found only a barrier 0.3 or 0.5 eV (5 or 48%) higher. Of eight with a partial or stray path, it lowered one by 1.05 eV (75% of those barriers' mean). Of 11 with no barrier, it gave a saddle in one. ", "Energies are electronic ones, extrapolated to no smearing, with no zero-point, thermal or entropy terms and no spin–orbit coupling. They hold for this slab and coverage, and the slab's size wasn't varied for this case.", "A lower adsorbed form may still lie nearby. "], "reacting_bonds": {"mechanism_searched": "The reacting Si atom gains F, and the N atom from which it parts gains H. The proton goes by way of H₂O, which takes it and gives up one of its own.", "site_and_mechanism": "by a relay", "bonds_to_form": ["Si112–F117", "O119–H118", "N111–H120"], "bonds_to_break": ["F117–H118", "O119–H120", "Si112–N111"]}, "outcome": "Two saddles were found on the path. The step's largest rise is from intermediate 2 to the products apart. ", "values": [{"quantity": "barrier", "definition": "The energy of saddle 1 less that of the adsorbed complex. It's the path's largest rise from a minimum to a later saddle. The path itself starts 0.29 eV above the latter, and no barrier between those two was calculated.", "eV": {"r²SCAN+rVV10": 0.67, "CCSD(T) on a cluster": 0.96, "HSE06-D3(BJ)": 0.85, "rev-vdW-DF2": 0.73, "RPBE": 1.02, "ωB97M-V on a cluster": 0.84}, "agreement": "The slab's 3 methods with dispersion span 0.18 eV, or 27% of r²SCAN+rVV10's value.", "zero_point_term_to_add_eV": {"r²SCAN+rVV10": -0.04}}, {"quantity": "saddle's energy from the gas", "definition": "The energy of saddle 1 less that of the reactants apart. It's negative where the saddle lies below the gas's level.", "eV": {"r²SCAN+rVV10": -0.57, "CCSD(T) on a cluster": -0.11, "HSE06-D3(BJ)": -0.32, "rev-vdW-DF2": -0.42, "RPBE": 0.34, "ωB97M-V on a cluster": -0.26}, "agreement": "The slab's 3 methods with dispersion agree on the sign, and span 0.25 eV, or 44% of r²SCAN+rVV10's value. RPBE, without dispersion, has the opposite sign to r²SCAN+rVV10.", "zero_point_term_to_add_eV": {"r²SCAN+rVV10": 0.14}}, {"quantity": "reverse barrier", "definition": "The energy of saddle 1 less that of intermediate 2. It's the largest such rise on the way back from the path's end.", "eV": {"r²SCAN+rVV10": 0.88, "CCSD(T) on a cluster": 1.15, "HSE06-D3(BJ)": 0.95, "rev-vdW-DF2": 0.88, "RPBE": 1.09, "ωB97M-V on a cluster": 1.06}, "agreement": "The slab's 3 methods with dispersion span 0.07 eV, or 8% of r²SCAN+rVV10's value.", "zero_point_term_to_add_eV": {"r²SCAN+rVV10": -0.11}}, {"quantity": "largest rise", "definition": "Each method's own largest rise from one state to a later one, between the reactants and the products, among the states that it calculated. In r²SCAN+rVV10 it's from intermediate 2 to the products apart.", "eV": {"r²SCAN+rVV10": 0.91, "CCSD(T) on a cluster": 0.96, "HSE06-D3(BJ)": 0.85, "rev-vdW-DF2": 0.76, "RPBE": 1.02, "ωB97M-V on a cluster": 0.86}, "agreement": "The slab's 3 methods with dispersion span 0.15 eV, or 16% of r²SCAN+rVV10's value.", "zero_point_term_to_add_eV": {"r²SCAN+rVV10": -0.17}}, {"quantity": "adsorption energy", "definition": "The energy of the adsorbed complex less that of the reactants apart. It's negative where the gas binds, before it reacts. Only places near the reacting sites were searched.", "eV": {"r²SCAN+rVV10": -1.23, "CCSD(T) on a cluster": -1.06, "HSE06-D3(BJ)": -1.17, "rev-vdW-DF2": -1.15, "RPBE": -0.68, "ωB97M-V on a cluster": -1.11}, "agreement": "The slab's 3 methods with dispersion agree on the sign, and span 0.08 eV, or 7% of r²SCAN+rVV10's value. RPBE, without dispersion, has the same sign as r²SCAN+rVV10.", "zero_point_term_to_add_eV": {"r²SCAN+rVV10": 0.19}}, {"quantity": "reaction energy", "definition": "The energy of the products apart less that of the reactants apart. It's negative where the step releases energy. The surface after was relaxed from this path's end, and may not be in its lowest form.", "eV": {"r²SCAN+rVV10": -0.54, "CCSD(T) on a cluster": -0.51, "HSE06-D3(BJ)": -0.43, "rev-vdW-DF2": -0.54, "RPBE": -0.77, "ωB97M-V on a cluster": -0.47}, "agreement": "The slab's 3 methods with dispersion agree on the sign, and span 0.11 eV, or 20% of r²SCAN+rVV10's value. RPBE, without dispersion, has the same sign as r²SCAN+rVV10.", "zero_point_term_to_add_eV": {"r²SCAN+rVV10": 0.09}}, {"quantity": "reaction energy before anything leaves", "definition": "The energy of the path's end less that of the reactants apart.", "eV": {"r²SCAN+rVV10": -1.32, "CCSD(T) on a cluster": -1.17, "HSE06-D3(BJ)": -1.14, "rev-vdW-DF2": -1.16, "RPBE": -0.74, "ωB97M-V on a cluster": -1.2}, "agreement": "The slab's 3 methods with dispersion agree on the sign, and span 0.18 eV, or 14% of r²SCAN+rVV10's value. RPBE, without dispersion, has the same sign as r²SCAN+rVV10.", "zero_point_term_to_add_eV": {"r²SCAN+rVV10": 0.18}}, {"quantity": "desorption energy of what leaves", "definition": "The energy of the products apart less that of the path's end. It includes the surface's relaxation afterwards, and no barrier to it was searched for.", "eV": {"r²SCAN+rVV10": 0.78, "CCSD(T) on a cluster": 0.67, "HSE06-D3(BJ)": 0.71, "rev-vdW-DF2": 0.61, "RPBE": -0.03, "ωB97M-V on a cluster": 0.73}, "agreement": "The slab's 3 methods with dispersion agree on the sign, and span 0.17 eV, or 22% of r²SCAN+rVV10's value.", "zero_point_term_to_add_eV": {"r²SCAN+rVV10": -0.09}}], "rate_constants": {"about": "log₁₀ of rates in s⁻¹ over one saddle at one site, by harmonic transition-state theory. Each takes its method's energies, and r²SCAN+rVV10's quantum vibrations of the atoms that the zero-point terms cover, with those under 50 cm⁻¹ raised to that. The spread is that of the methods with dispersion. It isn't the whole error, since tunnelling, other paths, anharmonic motion and the other atoms' entropy are left out. None is given where a barrier is too low for the theory, or from a molecule that the method binds by under 3kT. They haven't been checked against measurements, and aren't rates of growth or etching.", "tables": [{"of": "From the adsorbed complex over saddle 1. The molecule can desorb instead, so this doesn't rank gases by how readily they react. Another stretch of the step rises by more than this barrier, so the whole step can be slower.", "rates": [{"celsius": 25, "log10_per_second": {"r²SCAN+rVV10": 0.7, "CCSD(T) on a cluster": -4.3, "HSE06-D3(BJ)": -2.3, "rev-vdW-DF2": -0.4, "RPBE": -5.3, "ωB97M-V on a cluster": -2.3}, "spread_in_decades": 5.0}, {"celsius": 250, "log10_per_second": {"r²SCAN+rVV10": 5.0, "CCSD(T) on a cluster": 2.1, "HSE06-D3(BJ)": 3.2, "rev-vdW-DF2": 4.3, "RPBE": 1.6, "ωB97M-V on a cluster": 3.2}, "spread_in_decades": 2.9}, {"celsius": 600, "log10_per_second": {"r²SCAN+rVV10": 7.2, "CCSD(T) on a cluster": 5.5, "HSE06-D3(BJ)": 6.1, "rev-vdW-DF2": 6.8, "RPBE": 5.1, "ωB97M-V on a cluster": 6.1}, "spread_in_decades": 1.7}]}, {"of": "Backwards from intermediate 2 over saddle 1. The molecule can desorb instead, so this doesn't rank gases by how readily they react.", "rates": [{"celsius": 25, "log10_per_second": {"r²SCAN+rVV10": -1.1, "CCSD(T) on a cluster": -5.6, "HSE06-D3(BJ)": -2.3, "rev-vdW-DF2": -1.1, "RPBE": null, "ωB97M-V on a cluster": -4.2}, "spread_in_decades": 4.5}, {"celsius": 250, "log10_per_second": {"r²SCAN+rVV10": 4.2, "CCSD(T) on a cluster": 1.7, "HSE06-D3(BJ)": 3.5, "rev-vdW-DF2": 4.2, "RPBE": null, "ωB97M-V on a cluster": 2.5}, "spread_in_decades": 2.5}, {"celsius": 600, "log10_per_second": {"r²SCAN+rVV10": 7.0, "CCSD(T) on a cluster": 5.5, "HSE06-D3(BJ)": 6.6, "rev-vdW-DF2": 7.0, "RPBE": null, "ωB97M-V on a cluster": 6.0}, "spread_in_decades": 1.5}]}]}, "notes": ["Where two minima follow each other on the path, the saddle between them wasn't located. They can differ in conformation or in bonding.", "A separate search over sites and conformers found no product of this equation alone that lies more than 0.05 eV below this path's."], "states": {"about": "All of these are r²SCAN+rVV10's, unless a key names another method. An atom's number is its place in the cell, and a bonded neighbour is any atom within about 1.3 times the sum of the covalent radii, which at a saddle can be a mere contact. Energies count from the surface before the step, with any arriving gas far away. An imaginary wavenumber is from DFT's curvature along a direction that the optimiser's model gave, so its size is roughly a lower limit. Stiff vibrations are the harmonic ones above 1300 cm⁻¹, of the atoms around the reacting bonds alone. A slab's gap and edges are those of the whole thin slab at its k-points, surface states and underside included, so they aren't the material's own. Where a molecule has no bound empty level, its LUMO is a state of its box. The dipole is the whole cell's, and is positive where its positive end is on top. Bader's charges are from VASP's smooth valence density, in basins that critic2 found, and in tests lay up to 0.23 e from those of our DFT code (about 6% of Si's, and 10% of H's). ", "in_order": [{"state": "the surface before the step", "is": "a minimum", "lengths_Å": {"Si112–N111": 1.67}, "stiff_vibrations_per_cm": [3447], "bonded_neighbours_Å": {"N111": "H116 1.02, Si112 1.67, Si81 1.71", "Si112": "F115 1.57, F114 1.58, F113 1.58, N111 1.67"}, "bader_charges_e": {"N111": -2.02, "Si112": 3.23}, "gap_eV": {"r²SCAN+rVV10": 6.27, "HSE06-D3(BJ)": 7.24}, "band_edges_from_the_vacuum_eV": {"r²SCAN+rVV10": {"highest_filled": -7.88, "lowest_empty": -1.61}, "HSE06-D3(BJ)": {"highest_filled": -8.71, "lowest_empty": -1.47}}, "dipole_e_Å": -0.12, "angles_deg": {"Si112–N111–Si81": 131}}, {"state": "the first arriving gas", "is": "a molecule of HF", "lengths_Å": {"F117–H118": 0.92}, "stiff_vibrations_per_cm": [4055], "bonded_neighbours_Å": {"F117": "H118 0.92", "H118": "F117 0.92"}, "bader_charges_e": {"F117": -0.77, "H118": 0.77}, "homo_lumo_gap_eV": {"r²SCAN+rVV10": 9.72, "HSE06-D3(BJ)": 10.73}}, {"state": "the second arriving gas", "is": "a molecule of H₂O", "lengths_Å": {"O119–H120": 0.96}, "stiff_vibrations_per_cm": [1629, 3778, 3882], "bonded_neighbours_Å": {"O119": "H120 0.96, H121 0.96", "H120": "O119 0.96"}, "bader_charges_e": {"O119": -1.25, "H120": 0.62}, "homo_lumo_gap_eV": {"r²SCAN+rVV10": 7.19, "HSE06-D3(BJ)": 7.95}}, {"state": "the adsorbed complex", "is": "a minimum off the path, the lowest that was found with the gas whole, which may lie at another site", "energy_eV": -1.23, "lengths_Å": {"O119–H118": 1.46, "F117–H118": 0.99, "O119–H120": 0.97, "F117–H103": 1.67, "H121–O105": 1.89}, "stiff_vibrations_per_cm": [1646, 2701, 3451, 3579, 3662], "bonded_neighbours_Å": {"H103": "O99 0.98", "O105": "H108 0.97, Si82 1.64", "F117": "H118 0.99", "H118": "F117 0.99", "O119": "H120 0.97, H121 0.97", "H120": "O119 0.97", "H121": "O119 0.97"}, "bader_charges_e": {"H103": 0.71, "O105": -1.47, "F117": -0.83, "H118": 0.78, "O119": -1.32, "H120": 0.65, "H121": 0.7, "sum over the atoms from the gas": -0.02}, "gap_eV": {"r²SCAN+rVV10": 6.44, "HSE06-D3(BJ)": 7.46}, "dipole_e_Å": -0.32}, {"state": "the path's start", "is": "a minimum", "energy_eV": -0.94, "lengths_Å": {"Si112–F117": 2.77, "O119–H118": 1.58, "N111–H120": 3.01, "F117–H118": 0.96, "O119–H120": 0.98, "Si112–N111": 1.68}}, {"state": "saddle 1", "is": "a saddle", "energy_eV": -0.57, "lengths_Å": {"Si112–F117": 1.87, "O119–H118": 1.16, "N111–H120": 1.57, "F117–H118": 1.2, "O119–H120": 1.08, "Si112–N111": 1.76}, "angles_deg": {"H118–F117–Si112": 106, "N111–Si112–F117": 86, "F117–H118–O119": 158, "H120–O119–H118": 89, "O119–H120–N111": 151, "Si112–N111–H120": 101}, "imaginary_wavenumber_per_cm": 486, "stiff_vibrations_per_cm": [1309, 1468, 1622, 1674, 2255, 3384, 3744], "bonded_neighbours_Å": {"N111": "H116 1.02, Si81 1.74, Si112 1.76", "Si112": "F115 1.58, F113 1.60, F114 1.66, F117 1.87, N111 1.76", "F117": "H118 1.20, Si112 1.87", "H118": "O119 1.16, F117 1.20", "O119": "H121 0.97, H120 1.08, H118 1.16", "H120": "O119 1.08"}, "bader_charges_e": {"N111": -1.95, "Si112": 3.25, "F117": -0.8, "H118": 0.7, "O119": -1.31, "H120": 0.64}, "gap_eV": {"r²SCAN+rVV10": 6.51, "HSE06-D3(BJ)": 7.5}, "dipole_e_Å": 0.0}, {"state": "intermediate 1", "is": "a minimum", "energy_eV": -1.43, "lengths_Å": {"Si112–F117": 1.67, "O119–H118": 0.98, "N111–H120": 1.03, "F117–H118": 1.78, "O119–H120": 2.12, "Si112–N111": 1.89}}, {"state": "intermediate 2", "is": "a minimum", "energy_eV": -1.45, "lengths_Å": {"Si112–F117": 1.62, "O119–H118": 0.97, "N111–H120": 1.03, "F117–H118": 1.88, "O119–H120": 2.29, "Si112–N111": 2.05}, "stiff_vibrations_per_cm": [1594, 1648, 3359, 3419, 3668, 3828], "bonded_neighbours_Å": {"N111": "H116 1.02, H120 1.03, Si81 1.77, Si112 2.05", "Si112": "F114 1.60, F113 1.60, F115 1.61, F117 1.62, N111 2.05", "F117": "Si112 1.62", "H118": "O119 0.97", "O119": "H121 0.96, H118 0.97", "H120": "N111 1.03"}, "bader_charges_e": {"N111": -1.72, "Si112": 3.27, "F117": -0.85, "H118": 0.7, "O119": -1.32, "H120": 0.5}, "gap_eV": {"r²SCAN+rVV10": 6.68, "HSE06-D3(BJ)": 7.72}, "dipole_e_Å": -0.23}, {"state": "saddle 2", "is": "a saddle", "energy_eV": -1.31, "lengths_Å": {"Si112–F117": 1.58, "O119–H118": 0.97, "N111–H120": 1.02, "F117–H118": 2.99, "O119–H120": 2.36, "Si112–N111": 2.55}, "angles_deg": {"H118–F117–Si112": 135, "N111–Si112–F117": 77, "F117–H118–O119": 77, "H120–O119–H118": 96, "O119–H120–N111": 132, "Si112–N111–H120": 99}, "stiff_vibrations_per_cm": [1573, 1626, 3442, 3519, 3727, 3830], "bonded_neighbours_Å": {"N111": "H120 1.02, H116 1.02, Si81 1.72", "Si112": "F114 1.57, F113 1.57, F117 1.58, F115 1.58", "F117": "Si112 1.58", "H118": "O119 0.97", "O119": "H121 0.96, H118 0.97", "H120": "N111 1.02"}, "bader_charges_e": {"N111": -1.68, "Si112": 3.28, "F117": -0.85, "H118": 0.69, "O119": -1.32, "H120": 0.47}, "gap_eV": {"r²SCAN+rVV10": 6.04, "HSE06-D3(BJ)": 6.99}, "dipole_e_Å": -0.05}, {"state": "the path's end", "is": "a minimum", "energy_eV": -1.32, "lengths_Å": {"Si112–F117": 1.57, "O119–H118": 0.97, "N111–H120": 1.01, "F117–H118": 3.36, "O119–H120": 2.45, "Si112–N111": 2.94}, "stiff_vibrations_per_cm": [1569, 1622, 3485, 3572, 3723, 3832], "bonded_neighbours_Å": {"N111": "H120 1.01, H116 1.01, Si81 1.70", "Si112": "F114 1.56, F113 1.56, F117 1.57, F115 1.57", "F117": "Si112 1.57", "H118": "O119 0.97", "O119": "H121 0.96, H118 0.97", "H120": "N111 1.01"}, "bader_charges_e": {"N111": -1.7, "Si112": 3.29, "F117": -0.84, "H118": 0.64, "O119": -1.26, "H120": 0.48}, "gap_eV": {"r²SCAN+rVV10": 5.54, "HSE06-D3(BJ)": 6.45}, "dipole_e_Å": 0.1}, {"state": "the surface after the step", "is": "a minimum", "lengths_Å": {"N111–H120": 1.01}, "stiff_vibrations_per_cm": [1582, 3481, 3580], "bonded_neighbours_Å": {"N111": "H120 1.01, H116 1.02, Si81 1.71", "H120": "N111 1.01"}, "bader_charges_e": {"N111": -1.68, "H120": 0.46}, "gap_eV": {"r²SCAN+rVV10": 6.06, "HSE06-D3(BJ)": 6.99}, "band_edges_from_the_vacuum_eV": {"r²SCAN+rVV10": {"highest_filled": -7.48, "lowest_empty": -1.42}, "HSE06-D3(BJ)": {"highest_filled": -8.28, "lowest_empty": -1.29}}, "dipole_e_Å": 0.07}, {"state": "the first leaving gas", "is": "a molecule of H₂O", "lengths_Å": {"O119–H118": 0.96}, "stiff_vibrations_per_cm": [1637, 3784, 3887], "bonded_neighbours_Å": {"H118": "O119 0.96", "O119": "H121 0.96, H118 0.96"}, "bader_charges_e": {"H118": 0.63, "O119": -1.25}, "homo_lumo_gap_eV": {"r²SCAN+rVV10": 7.2, "HSE06-D3(BJ)": 7.96}}, {"state": "the second leaving gas", "is": "a molecule of SiF₄", "lengths_Å": {"Si112–F117": 1.56}, "bonded_neighbours_Å": {"Si112": "F115 1.56, F114 1.56, F113 1.56, F117 1.56", "F117": "Si112 1.56"}, "bader_charges_e": {"Si112": 3.3, "F117": -0.82}, "homo_lumo_gap_eV": {"r²SCAN+rVV10": 10.5, "HSE06-D3(BJ)": 11.51}}]}, "structures": {"about": "Positions in Å of the reacting groups and the atoms that hold them, with the vacuum along +z. The minima and saddles are r²SCAN+rVV10's. The slab is periodic in its plane, so two bonded atoms may be printed a cell apart.", "the path's start": "Si81 5.14 12.17 12.77; N111 5.09 11.27 14.23; Si112 5.95 11.46 15.66; F113 5.04 11.77 16.91; F114 6.62 10.06 16.00; F115 7.13 12.49 15.63; H116 4.84 10.29 14.07; F117 4.82 13.93 15.07; H118 3.93 13.60 15.20; O119 2.52 12.94 15.51; H120 2.31 12.20 14.91; H121 2.64 12.56 16.39", "saddle 1": "Si81 5.10 12.19 12.74; N111 4.90 11.41 14.29; Si112 6.08 11.50 15.59; F113 5.43 11.34 17.04; F114 6.54 9.91 15.49; F115 7.56 12.05 15.42; H116 4.66 10.43 14.13; F117 5.59 13.30 15.74; H118 4.39 13.30 15.78; O119 3.30 12.97 15.55; H120 3.69 12.18 14.93; H121 2.93 12.54 16.34", "saddle 2": "Si81 5.08 12.28 12.78; N111 4.92 11.54 14.32; Si112 6.82 11.85 16.01; F113 5.97 10.67 16.61; F114 7.65 11.50 14.73; F115 7.95 12.06 17.10; H116 4.80 10.53 14.29; F117 6.11 13.26 16.01; H118 3.92 14.53 14.42; O119 3.45 14.16 15.18; H120 4.16 11.93 14.86; H121 3.97 14.43 15.94", "the path's end": "Si81 5.07 12.29 12.79; N111 4.91 11.52 14.30; Si112 7.21 11.86 16.10; F113 6.36 10.65 16.60; F114 7.91 11.60 14.74; F115 8.36 12.06 17.16; H116 4.75 10.52 14.28; F117 6.39 13.20 16.12; H118 4.04 14.68 14.24; O119 3.67 14.34 15.06; H120 4.28 11.97 14.95; H121 4.20 14.75 15.76"}, "run_times": ["relaxations with the learned potential PET-MAD and D3(BJ) (116 atoms): 132 s on 8 vCPUs (AMD EPYC).", "search for the step's paths with the learned potential PET-MAD and D3(BJ) (121 atoms): 10,069 s on 16 vCPUs (AMD EPYC).", "starts for a second search with the learned potential PET-MAD and D3(BJ) (121 atoms): 429 s on 8 vCPUs (AMD EPYC).", "searches for saddles and their ends with a learned potential, and not DFT (121 atoms): 138 s on one shared H100.", "single points on a second search's paths with the learned potential PET-MAD and D3(BJ) (121 atoms): 906 s on 4 vCPUs (AMD EPYC).", "search for the lowest product with the learned potential PET-MAD and D3(BJ), 2 runs (118 to 121 atoms): 682 to 796 s each on 16 vCPUs (AMD EPYC).", "first guesses at the step's saddles with the learned potential PET-MAD and D3(BJ) (118 atoms): 569 s on 16 vCPUs (AMD EPYC).", "relaxations with a learned potential, and not DFT (113 atoms): 27 s on one shared H100.", "checks of the proposed structures with the learned potential PET-MAD and D3(BJ) (118 atoms): 50 s on 8 vCPUs (AMD EPYC).", "search for adsorbed complexes with the learned potential PET-MAD and D3(BJ), 4 runs (121 atoms): 723 to 987 s each on 16 vCPUs (AMD EPYC, Intel Xeon).", "single points of a molecule or a capped cluster in HSE06-D3(BJ), ωB97M-V, r²SCAN+rVV10, in a triple-zeta basis, in PySCF, 11 runs (2 to 15 atoms): 10 to 99 s each on 8 vCPUs (AMD EPYC, Intel Xeon).", "CCSD(T) of a molecule or a capped cluster in a triple-zeta basis, with MP2 in a quadruple-zeta one, in PySCF, 6 runs (2 to 10 atoms): 6 to 109 s each on 8 vCPUs (AMD EPYC, Intel Xeon).", "CCSD(T) of a molecule or a capped cluster in a triple-zeta basis, with MP2 in a quadruple-zeta one, in PySCF, 5 runs (15 atoms): 337 to 403 s each on 16 vCPUs (AMD EPYC, Intel Xeon)."]}